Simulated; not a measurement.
{"formula": "RbBe2F5", "space_group": "C2", "property": "band gap under pressure", "method": {"name": "r²SCAN, from cells of slightly less and more volume with the shape and atoms relaxed, at 0 K", "program": "dft", "known_error": "In our tests of r²SCAN on nine mostly stiff crystals without moments, the gap's dE/d ln V was on average 1.0 eV from the measured one and its dE/dP 7 meV per GPa, though a soft crystal's error per GPa can be many times that."}, "notes": ["The remaining notes are on the crystal's structure and ground state.", "The gap of a halide in r²SCAN is typically 25 to 35% too narrow, by our tests."], "structure": {"cell": {"a": 8.184, "b": 4.474, "c": 6.157, "beta": 94.76}, "sites": [["Rb", "2a", 0, 0, 0], ["Be", "4c", 0.1657, 0.5839, 0.5885], ["F", "2b", 0, 0.7378, 0.5], ["F", "4c", 0.1622, 0.4804, 0.8179], ["F", "4c", 0.1967, 0.3265, 0.4248]], "relaxed_in": "r²SCAN", "starting_structure": "a calculated one from the Materials Project"}, "values": {"gap_slope_with_pressure_meV_per_GPa": 247, "gap_slope_with_log_volume_eV": -4.56, "least_direct_gap_slope_with_log_volume_eV": -4.51, "hydrostatic_bulk_modulus_GPa": 18.5}, "ground_state": {"method": "r²SCAN", "program": "dft", "energy_above_hull_meV_per_atom": 0, "band_gap_eV": 8.22, "magnetic_order": "none"}, "notes_on_the_results": {"notes": ["With 2% less and more volume (steps of 0.02 in ln V), and the shape and atoms relaxed, the pressure changes by +0.38 and −0.36 GPa, which is a bulk modulus of 18.5 GPa. Each 1% of volume changes a by 0.04%, b by 0.46% and c by 0.47%, and the angles too.", "The r²SCAN gap changes by +93 meV when squeezed and by −90 meV when stretched, so dE/d ln V is −4.56 eV and dE/dP is 246.7 meV per GPa.", "The least direct gap changes by +92 meV when squeezed and by −89 meV when stretched, so its dE/d ln V is −4.51 eV and its dE/dP is 243.9 meV per GPa.", "The remaining notes are on the crystal's structure and ground state.", "The crystal's relaxation began in space group P1 with 8 atoms in the primitive cell, and ended within 0.03 Å of the higher symmetry of space group C2."]}, "run_times": {"this_property": ["r²SCAN relaxation in a fixed cell, 9 runs (8 atoms, 336 k-points): from 10 s (2 steps) to 21 s (5 steps) on 16 vCPUs (AMD EPYC), summing to 2.2 min.", "r²SCAN single point with band energies, 3 runs (8 atoms, 90 k-points): from 14 s (bands at 117 k-points) to 16 s (bands at 145 k-points) on 4 vCPUs (AMD EPYC), summing to 45 s.", "Together these used 38 vCPU-minutes."]}}